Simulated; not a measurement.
{"title": "Co-reactant's ligand exchange, on amorphous InGaZnO₄ with 6.9 OH per nm²: first Ta(NMe₂)₅ binds at O–H and loses NMe₂ as HNMe₂; and in this step H₂O replaces the grafted group's NMe₂ with OH, releasing HNMe₂", "sort": "co-reactant's ligand exchange", "process": "Steps of this sort occur in a co-reactant's half-cycle of atomic layer deposition. These molecules and this surface are one of many combinations that were calculated for comparison, and need not be a working process.", "equation": "O–Ta(NMe₂)₄* + H₂O → O–Ta(NMe₂)₃(OH)* + HNMe₂", "notation": "A star marks what is bound to the surface. The atoms before a grafted atom count the surface's hydrogens that its ligands have taken, and it may be bonded to more. NMe₂ is dimethylamido.", "surface": "amorphous InGaZnO₄ with 6.9 OH per nm², carrying the product of O–H* + Ta(NMe₂)₅ → O–Ta(NMe₂)₄* + HNMe₂. Its Ta atom is bonded to two O of the face's own", "molecules": ["Ta(NMe₂)₅, pentakis(dimethylamido)tantalum (PDMAT)", "H₂O, water", "HNMe₂, dimethylamine"], "series": [{"series": "on several surfaces: first Ta(NMe₂)₅ binds at X–H and loses NMe₂ as HNMe₂; and in this step H₂O replaces the grafted group's NMe₂ with OH, releasing HNMe₂", "what_changes": "the surface", "here": "amorphous InGaZnO₄ with 6.9 OH per nm²"}, {"series": "on amorphous InGaZnO₄ with 6.9 OH per nm²: first TaL₅ binds at O–H and loses L as HL; and in this step H₂O replaces the grafted group's L with OH, releasing HL", "what_changes": "the ligand L", "here": "NMe₂"}], "method": {"slab": "The slab was cut from a glass that the learned potential PET-MAD-S 1.6 quenched from the melt, and that r²SCAN+rVV10 relaxed to zero stress. Its lower part is held, and carries three split water molecules. That potential placed the water, and annealed the slab, and r²SCAN+rVV10 then chose among several forms. This is one patch of 1.2 nm² of one glass, whose sites differ from each other and from other patches'. For this record DFT relaxed all but the 49 held atoms of the slab's 141 (Ga₁₂In₁₂TaZn₁₂C₈H₃₇N₄O₅₅), in a periodic cell of 10.83 by 10.76 Å at 88° (1.16 nm²) that is 32.5 Å high.", "dft": "Plane-wave PAW DFT in our DFT code, with a cutoff of 540 eV (around which the plane waves fade out), the Γ point alone, Gaussian smearing of 0.01 eV and a dipole correction. Each gas is one molecule in a box, at the same cutoff. Structures were converged on r²SCAN+rVV10's own forces, to 0.03 eV/Å unless a doubt says otherwise, by our optimiser, in which a learned potential only chooses the next point. Each energy is then a single point with a search for lower electronic states, magnetic ones included. The values in HSE06-D3(BJ), rev-vdW-DF2 and RPBE are such single points on r²SCAN+rVV10's structures, and not those methods' own minima or saddles. RPBE has no dispersion term, so can put a state that dispersion binds, as it does a large adsorbed molecule, far too high.", "search": "Paths were searched with the potential PET-MAD (PET-MAD-S 1.6, learned from r²SCAN without spin), with D3(BJ) added. From 9 choices of reacting atoms it relaxed 189 poses with the bonds half made, tried to climb from 34 of them to saddles, and drove the bonds from 20 other starts, and found 5 paths, repeats included. The choices were of these sorts: at the grafted Ta, with the molecule's hydrogen going straight to the NMe₂; at the grafted Ta, with the molecule's proton passed on by an OH bonded to one Ga; at the grafted Ta, with the molecule's proton passed on by an OH bonded to two Zn; at the grafted Ta, with the molecule's proton passed on by an OH bonded to one In and one Zn; at the grafted Ta, with the molecule's proton passed on by an OH bonded to one Ga and one In. A second learned potential made 152 further searches for saddles and relaxed 200 poses of the adsorbed gas. 4 of the lowest paths were then tried in DFT. The record gives one that runs downhill from the gas if there is one, and otherwise the lowest, preferring those without side reactions. Each saddle has a negative curvature in DFT, and was followed down on both sides. A lower path, or another reaction altogether, may exist. Any barrier between the gas and the path's start wasn't searched for in DFT.", "zero_point_terms": "They are harmonic, from the vibrations of 18 atoms at and around the reacting bonds, with all the others held. Each is for r²SCAN+rVV10's own states, and needn't suit a method whose value is between others.", "warnings": "The optimiser's points go through the program's interface for dynamics, which can warn of a trajectory's energy whenever the search jumps to an unrelated structure. A real change of electronic state at a given structure shows against its single point, and is then listed as a doubt."}, "known_errors": ["This sort of step missed our check against measurements. Against 4 measured apparent activation energies, of silanes with silica's OH and of water with Al–CH₃, with zero-point terms added, r²SCAN+rVV10 was off by 0.27 eV on average (31% of their mean size), and too low in 2. On the same structures the error was 0.26 eV (30%) in HSE06-D3(BJ), 0.28 eV (33%) in rev-vdW-DF2, 0.48 eV (56%) in RPBE. Of 5 differences over 0.3 eV between those cases, r²SCAN+rVV10 had the right sign in 3, and was off by 0.45 eV (55%) on average. One reference was measured in supercritical CO₂, and one is our slope through two measured rates. No barrier of a metal precursor, or on a nitride, was checked. As a rough test of energies, one molecule's ligand exchanges in r²SCAN+rVV10 released this share of a whole cycle's measured heat, which includes the film's condensation: 72% for Al₂O₃.", "In 97 random steps of this kind, searched with one potential, a second search with twice the tries found a path more than 0.1 eV lower, or one with no barrier, in 16, where barriers averaged 0.9 eV. Three slower ones hadn't ended, and neither search can find a mechanism that wasn't among its routes.", "On our structures, mostly of non-metals, VASP's single points repeated 133 of r²SCAN+rVV10's barriers to 0.008 eV on average (1% of their mean size), and 159 reaction energies to 0.012 eV (1%). A finer k-mesh moved such values by under 0.01 eV on average (under 1%), and by 0.17 eV at most.", "Energies are electronic ones, extrapolated to no smearing, with no zero-point, thermal or entropy terms and no spin–orbit coupling. They hold for this slab and coverage, and the slab's size wasn't varied for this case."], "doubts": ["Some of these results are doubtful; see the notes after them."], "reacting_bonds": {"site_and_mechanism": "at the grafted Ta, with the molecule's hydrogen going straight to the NMe₂", "bonds_to_form": ["H143–N116", "Ta105–O142"], "bonds_to_break": ["O142–H143"], "bonds_free_to_break_or_stay": ["Ta105–N116"]}, "outcome": "One saddle was found on the path.", "values": [{"quantity": "barrier", "definition": "The energy of the saddle less that of the adsorbed complex. The path itself starts 0.77 eV above the latter, and no barrier between those two was calculated.", "eV": null}, {"quantity": "saddle's energy from the gas", "definition": "The energy of the saddle less that of the reactants apart. It's negative where the saddle lies below the gas's level.", "eV": null}, {"quantity": "reverse barrier", "definition": "The energy of the saddle less that of the path's end.", "eV": null}, {"quantity": "adsorption energy", "definition": "The energy of the adsorbed complex less that of the reactants apart. It's negative where the gas binds. The value includes a change of the surface's own, in which Zn75–O99 parted. Only places near the reacting sites were searched.", "eV": {"r²SCAN+rVV10": -0.91, "HSE06-D3(BJ)": -0.87, "rev-vdW-DF2": -0.76, "RPBE": -0.22}, "agreement": "The slab's 3 methods with dispersion agree on the sign, and span 0.15 eV, or 16% of r²SCAN+rVV10's value. RPBE, without dispersion, has the same sign as r²SCAN+rVV10.", "zero_point_term_to_add_eV": {"r²SCAN+rVV10": 0.12}}, {"quantity": "reaction energy", "definition": "The energy of the products apart less that of the reactants apart. It's negative where the step releases energy. The surface after was relaxed from this path's end, and may not be in its lowest form.", "eV": {"r²SCAN+rVV10": -0.68, "HSE06-D3(BJ)": -0.67, "rev-vdW-DF2": -0.65, "RPBE": -1.19}, "agreement": "The slab's 3 methods with dispersion agree on the sign, and span 0.03 eV, or 4% of r²SCAN+rVV10's value. RPBE, without dispersion, has the same sign as r²SCAN+rVV10.", "zero_point_term_to_add_eV": {"r²SCAN+rVV10": 0.06}}, {"quantity": "reaction energy before anything leaves", "definition": "The energy of the path's end less that of the reactants apart.", "eV": {"r²SCAN+rVV10": -0.93, "HSE06-D3(BJ)": -0.92, "rev-vdW-DF2": -0.86, "RPBE": -1.12}, "agreement": "The slab's 3 methods with dispersion agree on the sign, and span 0.07 eV, or 8% of r²SCAN+rVV10's value. RPBE, without dispersion, has the same sign as r²SCAN+rVV10.", "zero_point_term_to_add_eV": {"r²SCAN+rVV10": 0.09}}, {"quantity": "desorption energy of what leaves", "definition": "The energy of the products apart less that of the path's end. It includes the surface's relaxation afterwards, and no barrier to it was searched for.", "eV": {"r²SCAN+rVV10": 0.25, "HSE06-D3(BJ)": 0.25, "rev-vdW-DF2": 0.22, "RPBE": -0.07}, "agreement": "The slab's 3 methods with dispersion agree on the sign, and span 0.03 eV, or 12% of r²SCAN+rVV10's value. RPBE, without dispersion, has the opposite sign to r²SCAN+rVV10.", "zero_point_term_to_add_eV": {"r²SCAN+rVV10": -0.04}}], "notes": ["A separate search over sites and conformers found no product of this equation alone that lies more than 0.05 eV below this path's.", "No rate is given, since the barrier or the vibrations that were calculated don't support one."], "states": {"about": "All of these are r²SCAN+rVV10's, unless a key names another method. An atom's number is its place in the cell, and a bonded neighbour is any atom within about 1.3 times the sum of the covalent radii, which at a saddle can be a mere contact. Energies count from the surface before the step, with any arriving gas far away. An imaginary wavenumber is from DFT's curvature along a direction that the optimiser's model gave, so its size is a lower limit. Stiff vibrations are the harmonic ones above 1300 cm⁻¹, of the atoms around the reacting bonds alone. A slab's gap and edges are those of the whole thin slab at its k-points, surface states and underside included, so they aren't the material's own. Where a molecule has no bound empty level, its LUMO is a state of its box. The dipole is the whole cell's, and is positive where its positive end is on top.", "in_order": [{"state": "the surface before the step", "is": "a minimum", "lengths_Å": {"Ta105–N116": 2.01}, "bonded_neighbours_Å": {"Ta105": "O69 1.98, O82 2.09, N134 2.01, N116 2.01, N125 2.02, N107 2.59", "N116": "C117 1.45, C115 1.45, Ta105 2.01"}, "bader_charges_e": {"Ta105": 2.79, "N116": -1.22}, "gap_eV": {"r²SCAN+rVV10": 1.32, "HSE06-D3(BJ)": 2.2}, "band_edges_from_the_vacuum_eV": {"r²SCAN+rVV10": {"highest_filled": -4.78, "lowest_empty": -3.46}, "HSE06-D3(BJ)": {"highest_filled": -5.36, "lowest_empty": -3.16}}, "dipole_e_Å": -0.02}, {"state": "the arriving gas", "is": "a molecule of H₂O", "lengths_Å": {"O142–H143": 0.96}, "stiff_vibrations_per_cm": [1642, 3811, 3913], "bonded_neighbours_Å": {"O142": "H143 0.96, H144 0.96", "H143": "O142 0.96"}, "bader_charges_e": {"O142": -1.13, "H143": 0.57}, "homo_lumo_gap_eV": {"r²SCAN+rVV10": 7.22, "HSE06-D3(BJ)": 7.97}}, {"state": "the adsorbed complex", "is": "a minimum off the path, the lowest that was found with the gas whole, which may lie at another site", "energy_eV": -0.91, "lengths_Å": {"O142–H143": 1.02, "O142–Zn75": 2.12, "H143–O99": 1.52}, "bonded_neighbours_Å": {"Zn75": "O68 1.92, O61 1.99, O80 2.08, O142 2.12, O49 2.25", "O99": "H100 0.96, In63 2.09", "O142": "H144 0.98, H143 1.02, Zn75 2.12", "H143": "O142 1.02"}, "bader_charges_e": {"Zn75": 1.35, "O99": -1.22, "O142": -1.29, "H143": 0.65, "sum over the atoms from the gas": -0.02}, "gap_eV": {"r²SCAN+rVV10": 1.15, "HSE06-D3(BJ)": 2.02}, "dipole_e_Å": -0.2, "other_bonds_since_the_reactants": "Zn75–O142 formed, and Zn75–O99 parted"}, {"state": "the path's start", "is": "a minimum", "energy_eV": -0.14, "lengths_Å": {"H143–N116": 2.1, "Ta105–O142": 4.37, "O142–H143": 0.98, "Ta105–N116": 2.08}}, {"state": "the saddle", "is": "a saddle", "energy_eV": 0.45, "lengths_Å": {"H143–N116": 1.39, "Ta105–O142": 2.62, "O142–H143": 1.11, "Ta105–N116": 2.25}, "angles_deg": {"O142–H143–N116": 155, "Ta105–N116–H143": 78, "H143–O142–Ta105": 65, "N116–Ta105–O142": 60}, "imaginary_wavenumber_per_cm": 307, "bonded_neighbours_Å": {"Ta105": "N134 1.98, N125 2.04, N116 2.25, N107 2.47, O69 2.01, O82 2.06, O142 2.62", "N116": "C117 1.46, C115 1.46, Ta105 2.25", "O142": "H144 0.96, H143 1.11, Ta105 2.62", "H143": "O142 1.11"}, "bader_charges_e": {"Ta105": 2.79, "N116": -1.21, "O142": -1.22, "H143": 0.58}, "gap_eV": {"r²SCAN+rVV10": 1.38, "HSE06-D3(BJ)": 2.32}, "dipole_e_Å": 0.02}, {"state": "the path's end", "is": "a minimum", "energy_eV": -0.93, "lengths_Å": {"H143–N116": 1.02, "Ta105–O142": 1.97, "O142–H143": 2.13, "Ta105–N116": 4.56}, "bonded_neighbours_Å": {"Ta105": "O142 1.97, O69 2.00, O82 2.03, N134 2.00, N125 2.00, N107 2.42", "N116": "H143 1.02, C117 1.45, C115 1.45", "O142": "H144 0.96, Ta105 1.97", "H143": "N116 1.02"}, "bader_charges_e": {"Ta105": 2.87, "N116": -1.06, "O142": -1.22, "H143": 0.38}, "gap_eV": {"r²SCAN+rVV10": 1.33, "HSE06-D3(BJ)": 2.25}, "dipole_e_Å": -0.2}, {"state": "the surface after the step", "is": "a minimum", "lengths_Å": {"Ta105–O142": 1.95}, "stiff_vibrations_per_cm": [3865], "bonded_neighbours_Å": {"Ta105": "O142 1.95, O69 2.00, O82 2.04, N134 2.00, N125 2.01, N107 2.43", "O142": "H144 0.96, Ta105 1.95"}, "bader_charges_e": {"Ta105": 2.88, "O142": -1.21}, "gap_eV": {"r²SCAN+rVV10": 1.32, "HSE06-D3(BJ)": 2.22}, "band_edges_from_the_vacuum_eV": {"r²SCAN+rVV10": {"highest_filled": -4.84, "lowest_empty": -3.53}, "HSE06-D3(BJ)": {"highest_filled": -5.44, "lowest_empty": -3.22}}, "dipole_e_Å": -0.06}, {"state": "the leaving gas", "is": "a molecule of C₂H₇N", "lengths_Å": {"H143–N116": 1.01}, "bonded_neighbours_Å": {"N116": "H143 1.01, C117 1.45, C115 1.45", "H143": "N116 1.01"}, "bader_charges_e": {"N116": -1.03, "H143": 0.34}, "homo_lumo_gap_eV": {"r²SCAN+rVV10": 5.14, "HSE06-D3(BJ)": 5.58}}]}, "structures": {"about": "Positions in Å of the reacting groups and the atoms that hold them, with the vacuum along +z. The slab is periodic in its plane, so two bonded atoms may be printed a cell apart. The minima and saddles are r²SCAN+rVV10's.", "the path's start": "O69 -0.12 6.69 17.09; O82 0.47 4.22 17.10; Ta105 0.06 5.52 18.67; N107 -2.47 5.74 18.32; C115 0.82 7.38 21.08; N116 -0.23 6.61 20.42; C117 -1.27 6.35 21.40; H118 1.54 7.78 20.37; H119 1.37 6.76 21.80; H120 0.39 8.21 21.66; H121 -0.83 6.01 22.35; H122 -1.96 5.58 21.06; H123 -1.84 7.26 21.64; N125 -0.25 3.77 19.66; N134 2.00 5.85 18.91; O142 -1.32 9.43 20.02; H143 -1.00 8.51 19.95; H144 -0.56 9.92 20.35", "the saddle": "O69 -0.17 6.63 16.98; O82 0.51 4.27 17.13; Ta105 0.00 5.54 18.67; N107 -2.45 5.72 18.37; C115 0.66 6.78 21.63; N116 -0.39 6.23 20.78; C117 -1.46 5.75 21.64; H118 1.42 7.29 21.04; H119 1.17 6.01 22.23; H120 0.24 7.50 22.35; H121 -1.06 5.18 22.49; H122 -2.14 5.10 21.10; H123 -2.04 6.58 22.06; N125 -0.17 3.71 19.55; N134 1.88 6.07 18.98; O142 -0.53 8.06 19.16; H143 -0.63 7.39 20.04; H144 0.28 8.57 19.28", "the path's end": "O69 -0.14 6.72 16.90; O82 0.52 4.29 17.12; Ta105 0.09 5.64 18.57; N107 -2.31 5.46 18.29; C115 -0.72 7.74 23.17; N116 -1.79 7.05 22.48; C117 -3.09 7.61 22.79; H118 0.24 7.34 22.85; H119 -0.81 7.56 24.25; H120 -0.72 8.83 23.02; H121 -3.32 7.43 23.85; H122 -3.86 7.12 22.20; H123 -3.17 8.70 22.62; N125 0.06 4.06 19.80; N134 1.98 6.17 18.94; O142 -0.49 7.17 19.67; H143 -1.62 7.11 21.48; H144 0.15 7.76 20.07"}, "notes_on_the_results": {"doubts": ["The path's start lies 0.77 eV above the adsorbed complex. No path up to it was converged, so a higher saddle may lie there. Or a much easier way may start from that complex.", "Another proposed path, which might be lower, came to nothing in DFT. The path has a hump, at which no saddle was found.", "In the adsorbed complex, from which the barrier counts, the gas is bonded to Zn75 and not to the reacting site. It binds there by 0.91 eV in r²SCAN+rVV10, so much of that value may be its release, and not the reaction's own barrier."]}, "run_times": ["search for the lowest product with the learned potential PET-MAD and D3(BJ), 2 runs (144 to 151 atoms): 588 to 914 s each on 16 vCPUs (AMD EPYC).", "first guesses at the step's saddles with the learned potential PET-MAD and D3(BJ), 2 runs (144 to 151 atoms): 855 to 1,181 s each on 16 vCPUs (AMD EPYC).", "relaxations with a learned potential, and not DFT, 3 runs (134 to 144 atoms): 31 to 64 s each on one shared H100.", "checks of the proposed structures with the learned potential PET-MAD and D3(BJ), 3 runs (144 to 151 atoms): 75 to 444 s each on 8 vCPUs (AMD EPYC).", "r²SCAN+rVV10 relaxation in our DFT code, with the learned potential PET-MAD choosing the steps, 15 runs (105 to 144 atoms): 67 to 300 s each on 16 vCPUs (AMD EPYC, Intel Xeon).", "r²SCAN+rVV10 single point in our DFT code, with a search for lower electronic states, 18 runs (105 to 144 atoms): 77 to 1,051 s each on 16 vCPUs (AMD EPYC, AMD EPYC 9755, Intel Xeon).", "r²SCAN+rVV10 relaxation of a molecule in our DFT code, with the learned potential PET-MAD choosing the steps (46 atoms): 52 s on 16 vCPUs (AMD EPYC).", "r²SCAN+rVV10 single point of a molecule in our DFT code, with a search for lower electronic states (46 atoms): 48 s on 16 vCPUs (AMD EPYC).", "search for the step's paths with the learned potential PET-MAD and D3(BJ) (144 atoms): 8,745 s on 16 vCPUs (AMD EPYC).", "searches for saddles and their ends with a learned potential, and not DFT, 3 runs (144 atoms): 36 to 753 s each on one shared H100.", "turning groups about their bonds, with no energies: 4 s on 4 vCPUs (AMD EPYC).", "r²SCAN+rVV10 relaxation of a molecule in our DFT code, with the learned potential PET-MAD choosing the steps, 3 runs (3 to 10 atoms): 12 to 33 s each on 8 vCPUs (AMD EPYC).", "r²SCAN+rVV10 single point of a molecule in our DFT code, with a search for lower electronic states, 3 runs (3 to 10 atoms): 15 to 30 s each on 8 vCPUs (AMD EPYC).", "r²SCAN+rVV10 search for saddles and their ends in our DFT code, with the learned potential PET-MAD choosing the steps (144 atoms): 7,192 s on 16 vCPUs (Intel Xeon).", "rev-vdW-DF2 single point of a molecule in our DFT code, with a search for lower electronic states, 2 runs (3 to 10 atoms): 11 to 39 s each on 8 vCPUs (AMD EPYC, Intel Xeon).", "RPBE single point of a molecule in our DFT code, with a search for lower electronic states, 2 runs (3 to 10 atoms): 6 to 24 s each on 8 vCPUs (AMD EPYC, Intel Xeon).", "HSE06-D3(BJ) single point of a molecule in our DFT code, with a search for lower electronic states, 2 runs (3 to 10 atoms): 12 to 27 s each on 8 vCPUs (AMD EPYC).", "rev-vdW-DF2 single point in our DFT code, with a search for lower electronic states (141 atoms): 70 s on 16 vCPUs (AMD EPYC).", "RPBE single point in our DFT code, with a search for lower electronic states (141 atoms): 62 s on 16 vCPUs (Intel Xeon).", "HSE06-D3(BJ) single point in our DFT code, with a search for lower electronic states (141 atoms): 30 s on one H100.", "rev-vdW-DF2 single points on 4 structures in our DFT code, with a search for lower electronic states (144 atoms): 363 s on 16 vCPUs (AMD EPYC).", "RPBE single points on 4 structures in our DFT code, with a search for lower electronic states (144 atoms): 255 s on 16 vCPUs (Intel Xeon).", "HSE06-D3(BJ) single points on 4 structures in our DFT code, with a search for lower electronic states (144 atoms): 65 s on one H100.", "r²SCAN+rVV10 force constants by finite differences in our DFT code, 5 runs (134 to 144 atoms): 936 to 2,501 s each on 16 vCPUs (AMD EPYC, Intel Xeon).", "r²SCAN+rVV10 force constants by finite differences in our DFT code, 2 runs (3 to 10 atoms): 35 to 233 s each on 8 vCPUs (AMD EPYC)."]}